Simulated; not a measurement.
{"formula": "CuAg8", "space_group": "C2/m", "property": "orbital make-up of the electronic states", "method": {"name": "r²SCAN, with Löwdin's projections of the states", "program": "our DFT code", "known_error": "In our tests on 61 crystals, our DFT code and VASP agreed within 0.05 eV on a centre and 1 point on a share nine times in ten, but another choice of orbitals often changes a share by 10 to 60% of itself, and typically moves a centre by 0.1 eV, or by 0.3 for an early metal's d and 0.7 for a metal's p."}, "notes": ["Our DFT code projects the states on free atoms' orbitals, made orthogonal by Löwdin's method, and our own script averages over energy, so counts and shares are approximate.", "A shell's centre is the mean energy of the middle 80% of its filled states, over all its element's atoms, and its marks are the means around their 10% and 90% points. Its count includes its share of the bonds, so a formally empty shell has one too.", "Energies are from the Fermi level, and states are counted down to −12 eV. A shell may have gaps between its marks, so its centre is a mean and needn't be a level. Weight in a distant band can pull a mark far out, and the centre too.", "Densities of states are of both spins, and are converged to about 5%, except beside narrow peaks and in dips. Those at the Fermi level are averaged over about 0.1 eV, so beside a steep edge they take in its tail."], "caution": "Some of these results are doubtful; see the notes after them.", "values": {"filled_shells": {"Cu 3d": {"electrons_per_atom": 9.8, "centre_eV": -2.39, "lower_mark_eV": -3.8, "upper_mark_eV": -1.9}, "Ag 4d": {"electrons_per_atom": 9.9, "centre_eV": -4.81, "lower_mark_eV": -6.2, "upper_mark_eV": -3.4}}, "states_at_the_fermi_level_per_eV_per_atom": 0.26, "mean_states_per_eV_per_atom_in_ranges_from_the_fermi_level": {"−1.5 to 0 eV": 0.25, "−0.3 to 0 eV": 0.28, "0 to 0.3 eV": 0.26, "0 to 1.5 eV": 0.25}, "shares_at_the_fermi_level_percent": {"Ag 4d": 13, "Cu 3d": 4, "the rest": 83}, "states_at_the_fermi_level_per_eV_per_atom_of_its_element": {"Cu 3d": 0.084, "Ag 4d": 0.039}}, "structure": {"cell": {"a": 14.781, "b": 2.886, "c": 7.042, "beta": 91.87}, "sites": [["Cu", "2a", 0, 0, 0], ["Ag", "4i", 0.1099, 0, 0.6578], ["Ag", "4i", 0.2219, 0, 0.3292], ["Ag", "4i", 0.339, 0, 0.0068], ["Ag", "4i", 0.4474, 0, 0.6843]], "relaxed_in": "r²SCAN", "starting_structure": "a calculated one from the Open Quantum Materials Database"}, "ground_state": {"method": "r²SCAN", "program": "our DFT code", "energy_above_hull_meV_per_atom": 41, "magnetic_order": "none"}, "notes_on_the_results": {"notes": ["Within 1.5 eV of the Fermi level the density of states, per eV and atom and averaged over about 0.1 eV, is highest (0.28) at −0.15 eV. Within 1.5 eV of the Fermi level it is lowest (0.23) at −0.60 eV.", "The rest of the states lies in shells that aren't named, such as most elements' outer s, or in no orbital, as between the atoms. At the Fermi level it is so large that the named shells are a poor description. Most metals' empty p shells aren't projected on, so their neighbours' counts and shares take in part of that weight.", "The remaining notes are on the crystal's structure and ground state.", "Another structure of this formula, one from OQMD in space group I4/mmm, lies 10 meV per atom below the crystal."]}, "run_times": {"this_property": ["Our DFT code, r²SCAN single point with density of states (9 atoms, 845 k-points, 5,290-point k-mesh for the density of states): 51 s on 16 vCPUs (AMD EPYC)."]}}